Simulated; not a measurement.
{"formula": "MgRhCuAu", "space_group": "Pmmm", "property": "Mössbauer parameters", "of": {"nucleus": "197Au"}, "method": {"name": "r²SCAN", "program": "dft", "known_error": "Those of linear gold(I) were 11 to 38% too small, and those of square-planar gold(III) up to 1.9 mm/s off, most of all where the measured one is near zero."}, "notes": ["Spin–orbit coupling is left out, which can move the gradients at and beside Au. In our tests it moved some heavy elements' by next to nothing, and Bi's in Bi₂Se₃ by over half.", "The line was fitted to shifts from −1.47 to +2.45 mm/s, so one outside that range may be further off."], "values": {"sites": {"Au": {"isomer_shift_mm_per_s": null, "quadrupole_splitting_mm_per_s": 2.54, "Vzz_1e21_V_per_m2": 23.7, "asymmetry": 0.27, "Vzz_axis": "along a"}}}, "structure": {"cell": {"a": 3.619, "b": 3.957, "c": 4.072}, "sites": [["Mg", "1a", 0, 0, 0], ["Rh", "1f", 0.5, 0.5, 0], ["Cu", "1g", 0, 0.5, 0.5], ["Au", "1d", 0.5, 0, 0.5]], "relaxed_in": "r²SCAN", "starting_structure": "a calculated one from the Alexandria database"}, "ground_state": {"method": "r²SCAN", "program": "dft", "energy_above_hull_meV_per_atom": 15, "magnetic_order": "none"}, "notes_on_the_results": {"notes": ["The parameters are for atoms at rest. Velocities are for the γ ray of 77.3 keV. The splitting has the sign of eQVzz, for the ground level's tabulated quadrupole moment Q of +547 mb (Stone, IAEA, INDC(NDS)-0833, 2021).", "At Au the isomer shift comes out as +3.42 mm/s.", "By Löwdin's projections in the DFT code, Au's d orbitals hold 9.75 electrons, and dxy + dx²−y² − (dxz + dyz)/2 − dz² is −0.04, with z along the axis of Vzz. These counts move charge from anions to cations, so they compare only between sites with like neighbours, and to about 0.03 electron. A positive imbalance makes Vzz more positive, but uneven p orbitals, which aren't counted, often outweigh it.", "The isomer shift is against a source in Pt, from the density at the nucleus by a straight line that is fitted to the measured shifts of 12 sites. It misses those by nearly a fifth of their range, so the shift isn't given as a value."]}, "run_times": {"this_property": ["r²SCAN single point with electric field gradients (4 atoms, 16,720 k-points): 97 s on 4 vCPUs (Intel Xeon).", "r²SCAN single point with electric field gradients on a coarser k-mesh as a check (4 atoms, 6,720 k-points): 33 s on 4 vCPUs (Intel Xeon).", "r²SCAN single point (4 atoms, 3,432 k-points): 37 s on 4 vCPUs (AMD EPYC).", "Together these used 11 vCPU-minutes."]}}